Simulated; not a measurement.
{"formula": "Mg3Ni3PtO8", "space_group": "R-3m", "property": "refractive index and optical absorption", "method": {"name": "r²SCAN+U by independent particles, moved to HSE06's gap, without excitons, local fields, phonons or spin–orbit coupling", "program": "dft", "known_error": "We have no test on magnets, and in our tests on 54 other crystals with direct gaps over 1.2 eV, it missed the refractive index measured below the gap by 3% on average."}, "notes": ["In a magnet one shift for all transitions is crude, and those within an ion's own shell, which colour many such crystals, are missing. If p, d or f levels of Pt form a band edge, spin–orbit coupling mixes them, which can brighten a weak or forbidden transition, though not one that parity forbids, and can shrink the spread between polarisations.", "Spin–orbit coupling, which is left out, narrows the band gap by an estimated 0.08 eV, and may move the onsets by as much.", "The onsets share the error of HSE06's gap. In our tests on 44 magnetic insulators of 3d metals, HSE06 missed the measured gap, mostly an edge of absorption, by 0.7 eV on average, and was usually too wide.", "The remaining notes are on the crystal's structure and ground state.", "In our tests on oxides of divalent Mn or Ni, the gap in r²SCAN with a U was mostly too narrow, by up to 1.8 eV.", "r²SCAN+U can choose the wrong magnetic order, or give one to a crystal that really has none."], "values": {"refractive_index_at_long_wavelengths": 2.01, "electronic_permittivity": 4.04, "refractive_index_at_589_nm": 2.05, "refractive_index_at_589_nm_by_polarisation": {"across c": 2.06, "along c": 2.04}, "birefringence_at_long_wavelengths": 0.018, "birefringence_at_589_nm": 0.018, "abbe_number": 33, "onset_of_direct_absorption_at_1_per_μm_eV": 4.81, "onset_above_band_gap_eV": 0.66, "onset_of_direct_absorption_at_10_per_μm_eV": 5.11, "direct_absorption_at_589_nm_per_μm": 0, "efficiency_of_an_ideal_solar_cell_0.5_μm_thick_by_direct_absorption_percent": 0.0}, "structure": {"cell": {"a": 5.987, "c": 14.531}, "sites": [["Mg", "9d", 0.5, 0, 0.5], ["Ni", "9e", 0.5, 0, 0], ["Pt", "3a", 0, 0, 0], ["O", "6c", 0, 0, 0.2484], ["O", "18h", 0.1593, 0.8407, 0.0795]], "relaxed_in": "r²SCAN+U (U = 2.4 eV on Ni)", "starting_structure": "a calculated one from the Alexandria database"}, "ground_state": {"method": "r²SCAN+U", "program": "dft", "energy_above_hull_meV_per_atom": 24, "magnetic_order": "antiferromagnetic"}, "notes_on_the_results": {"notes": ["Every transition is moved up by 1.32 eV, which makes the least direct gap 4.33 eV, as in HSE06. The band gap in HSE06 is 4.15 eV, and without phonons nothing is absorbed between the two.", "The transition across r²SCAN+U's least direct gap is forbidden or nearly so: its Kane energy 2|p|²/m is under 0.01 eV. The first transition at that point whose mean Kane energy is 1 eV or more lies 1.97 eV higher.", "Direct absorption that is under 1 per μm, but can still matter in a thick piece, begins at the least direct gap of 4.33 eV.", "Some polarisation reaches 1 per μm at 4.75 eV, and at 4.85 eV all of them do, a spread of 0.10 eV. By axis, it is first reached at 4.85 eV across c and 4.75 eV along c.", "Up to 11 eV, the mean ε₂, smoothed by 0.1 eV, has a peak of 5.5 at 6.6 eV."]}, "run_times": {"this_property": ["HSE06 single point with band energies (30 atoms, 36 k-points, bands at 3 k-points, spin-polarised): 84 s on 16 vCPUs (AMD EPYC).", "r²SCAN+U single point with independent-particle optics (30 atoms, 200 k-points, 263 bands, k·p interpolation between the k-points, spin-polarised): 97 s on 16 vCPUs (AMD EPYC).", "r²SCAN+U single point with independent-particle optics (30 atoms, 200 k-points, 1 k-point for the optics, 83 empty bands, spin-polarised): 57 s on 16 vCPUs (AMD EPYC).", "Together these used 63 vCPU-minutes."]}}